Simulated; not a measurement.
{"formula": "AuAsOSe", "space_group": "P2_1", "property": "electric field gradients and quadrupole couplings", "method": {"name": "r²SCAN", "program": "dft", "known_error": "These runs use's own PAW data, which differ from the ground state's."}, "notes": ["The gradients are for atoms at rest. Vzz is the tensor's principal value of largest size. A coupling is the size of eQVzz/h, for the isotope's tabulated quadrupole moment Q (Stone, IAEA, INDC(NDS)-0833, 2021). A site's number counts its element's sites in the structure's order.", "Spin–orbit coupling is left out, which can move the gradients at and beside Au. In our tests it moved some heavy elements' by next to nothing, and Bi's in Bi₂Se₃ by over half.", "The remaining notes are on the crystal's structure and ground state.", "In our tests on compounds of Rh, Ir, Pd, Pt or Au with oxygen or a halogen, the gap in r²SCAN was typically 30 to 50% narrower than HSE06's, which may itself be too wide.", "With spin–orbit coupling a gap in r²SCAN is usually too narrow, so it needn't be nearer the real one than the gap without."], "caution": "The crystal's structure or ground state is in some doubt; see the notes after the results.", "values": {"sites": {"Au1": {"Vzz_1e21_V_per_m2": -47.6, "asymmetry": 0.05, "Vzz_axis": "towards a neighbouring Se", "isotope": "197Au", "quadrupole_coupling_size_MHz": 630, "highest_NQR_line_MHz": 315}, "Au2": {"Vzz_1e21_V_per_m2": -39.2, "asymmetry": 0.02, "Vzz_axis": "towards a neighbouring Se", "isotope": "197Au", "quadrupole_coupling_size_MHz": 518, "highest_NQR_line_MHz": 259}, "As1": {"Vzz_1e21_V_per_m2": -27.1, "asymmetry": 0.17, "isotope": "75As", "quadrupole_coupling_size_MHz": 204, "highest_NQR_line_MHz": 102}, "As2": {"Vzz_1e21_V_per_m2": -19.0, "asymmetry": 0.48, "isotope": "75As", "quadrupole_coupling_size_MHz": 143, "highest_NQR_line_MHz": 74.2}, "O1": {"Vzz_1e21_V_per_m2": 11.8, "asymmetry": 0.68, "isotope": "17O", "quadrupole_coupling_size_MHz": 7.32, "highest_NQR_line_MHz": 2.04}, "O2": {"Vzz_1e21_V_per_m2": 12.6, "asymmetry": 0.55, "isotope": "17O", "quadrupole_coupling_size_MHz": 7.82, "highest_NQR_line_MHz": 2.23}, "Se1": {"Vzz_1e21_V_per_m2": 24.7, "asymmetry": 0.69}, "Se2": {"Vzz_1e21_V_per_m2": 23.3, "asymmetry": 0.34}}}, "structure": {"cell": {"a": 6.915, "b": 4.604, "c": 11.895, "beta": 98.19}, "sites": [["Au", "2a", 0.0568, 0, 0.1997], ["Au", "2a", 0.3457, 0.2112, 1], ["As", "2a", 0.1405, 0.6013, 0.4674], ["As", "2a", 0.4445, 0.3976, 0.6808], ["O", "2a", 0.0848, 0.2271, 0.4888], ["O", "2a", 0.2931, 0.6658, 0.601], ["Se", "2a", 0.2175, 0.1788, 0.7996], ["Se", "2a", 0.3591, 0.265, 0.2042]], "relaxed_in": "r²SCAN", "starting_structure": "a calculated one from the Open Quantum Materials Database"}, "ground_state": {"method": "r²SCAN", "program": "dft", "energy_above_hull_meV_per_atom": 90, "magnetic_order": "none"}, "notes_on_the_results": {"notes": ["By Löwdin's projections in the DFT code, Au1's d orbitals hold 9.72 electrons, and dxy + dx²−y² − (dxz + dyz)/2 − dz² is +0.22, with z along the axis of Vzz; Au2's d orbitals hold 9.73 electrons, and dxy + dx²−y² − (dxz + dyz)/2 − dz² is +0.20, with z along the axis of Vzz. These counts move charge from anions to cations, so they compare only between sites with like neighbours, and to about 0.03 electron. A positive imbalance makes Vzz more positive, but uneven p orbitals, which aren't counted, often outweigh it.", "The gradient at Au1 and Au2 is less sure than the known error says. Those of linear gold(I) were 11 to 38% too small, and those of square-planar gold(III) up to 1.9 mm/s off, most of all where the measured one is near zero.", "The remaining notes are on the crystal's structure and ground state.", "The crystal's relaxation moved far from the starting structure."]}, "run_times": {"this_property": ["r²SCAN single point with electric field gradients (16 atoms, 120 k-points): 83 s on 4 vCPUs (Intel Xeon).", "r²SCAN single point (16 atoms, 120 k-points): 29 s on 16 vCPUs (AMD EPYC).", "Together these used 13 vCPU-minutes."]}}